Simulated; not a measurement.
{"formula": "Mg2ZrPd3", "space_group": "P4/mmm", "property": "Bader charges", "method": {"name": "r²SCAN, with Bader's analysis of the density", "program": "our DFT code", "known_error": "In our tests on over 100 crystals, our DFT code's and VASP's mean charges of an element differed by 0.01 e in the median, and by about 0.3 e at most, in perchlorates, where our DFT code's match a calculation with all the electrons."}, "notes": ["Sites are numbered by element in the order of the structure's list, and are given only where an element's atoms differ by 0.05 e or more.", "A Bader charge is not an oxidation state: in a salt it's usually smaller, and in an alloy it also counts how the atoms share the space.", "Our own script averages the atoms' charges, and gives any maximum of the density on a bond between two like atoms of a non-metal or metalloid to those atoms.", "Electrons between the atoms, as in an electride, count as an atom's unless the density has a maximum there."], "caution": "The crystal's structure or ground state is in some doubt; see the notes after the results.", "values": {"mean_charges_e": {"Mg": 1.58, "Zr": 1.43, "Pd": -1.53}, "charges_of_unlike_sites_e": {"Pd1": -1.62, "Pd2": -1.48}, "mean_basin_volumes_Å3": {"Mg": 5.6, "Zr": 14.5, "Pd": 24.6}}, "structure": {"cell": {"a": 3.077, "c": 10.496}, "sites": [["Mg", "2g", 0, 0, 0.3422], ["Zr", "1a", 0, 0, 0], ["Pd", "1d", 0.5, 0.5, 0.5], ["Pd", "2h", 0.5, 0.5, 0.1823]], "relaxed_in": "r²SCAN", "starting_structure": "a calculated one from the Alexandria database"}, "ground_state": {"method": "r²SCAN", "program": "our DFT code", "energy_above_hull_meV_per_atom": 21, "magnetic_order": "antiferromagnetic", "kind_of_order_is_decided_in_this_method": false}, "notes_on_the_results": {"notes": ["The remaining notes are on the crystal's structure and ground state.", "The magnetic order is undecided, since the lowest states are too close to rank with confidence. DFT often gives a metal weak moments that the real one lacks, so this one's may not be real."]}, "run_times": {"this_property": ["Our DFT code, r²SCAN single point with Bader charges (12 atoms, 484 k-points, spin-polarised): 30 s on 16 vCPUs (AMD EPYC)."]}}